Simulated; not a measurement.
{"formula": "TiSn3O8", "space_group": "Immm", "property": "point defect", "of": {"defect": "Sn on Ti's site"}, "method": {"name": "r²SCAN supercell at one k-point, searched from several starting structures in PBEsol, corrected for its size, and set against HSE06's band edges, with the energies of the states that are stable or nearly so from a larger supercell of 252 atoms", "program": "VASP 6.6.1, with our DFT code for the band edges and the permittivity, and pydefect 0.10.1 for the correction", "known_error": "This sort of defect wasn't checked systematically, but donors' levels deeper than 0.1 eV were 0.4 eV from measured ones on average, and anion vacancies' 0.6 eV; formation energies were 0.5 eV off for Schottky and Frenkel pairs, nearly all in halides, and a like calculation of neutral oxygen vacancies was 0.8 eV off; those tests had no larger supercell."}, "notes": ["Charges from +2 to −2 were calculated, in a supercell of 96 atoms whose images lie 11.3 Å apart. There, at one mean-value k-point, away from Γ, VASP relaxed 19 defect structures with PBEsol, and then, with r²SCAN, the best at each charge that the defect held. A relaxation stops, often at its first step in the second functional, once it is predicted to gain under 4 meV more in the first or 8 meV in the second, and that gain is counted. One that runs out of steps may have up to 50 meV left. The size correction (after Kumagai and Oba) uses a static permittivity of 19 to 23 by axis.", "O₂ is taken as no richer than at 1000 K and 1 bar, and all else is at 0 K.", "An electron that might trap itself beside it wasn't sought. Only the nearest neighbours are listed, so longer bonds may be left out. In such a compound of Ti, HSE06's gap may be too wide as well as too narrow, and the levels' depths err with it. The edges' error also passes into the formation energies of charged states, and of those with a shallow or localised carrier.", "The remaining notes are on the crystal's structure and ground state.", "The gap in r²SCAN is typically 20 to 30% too narrow, by our tests."], "caution": "Some of these results are doubtful; see the notes after them.", "structure": {"cell": {"a": 6.291, "b": 6.669, "c": 6.681}, "sites": [["Ti", "2a", 0, 0, 0], ["Sn", "2b", 0, 0.5, 0.5], ["Sn", "4f", 0.2492, 0.5, 0], ["O", "4g", 0, 0.2997, 0], ["O", "4h", 0, 0.1964, 0.5], ["O", "8m", 0.2392, 0, 0.1906]], "relaxed_in": "r²SCAN", "starting_structure": "an ordered model of a disordered alloy, made by putting other elements into a structure from the Materials Project or the Crystallography Open Database and relaxing it with the learned potential PET-OMat"}, "values": {"host_band_gap_eV": 3.76, "stable_charges": [0], "transition_levels": [], "formation_energy_with_fermi_level_at_valence_band_top_eV": {"0": -0.29}, "formation_energy_with_fermi_level_in_mid_gap_eV": -0.29, "growth_for_these_energies": {"favours_the_defect": "most", "chemical_potentials_from_elements_at_0_K_eV": {"Sn": -3.41, "Ti": -7.78}, "in_equilibrium_with": ["the phases into which the crystal would decompose, in its place", "solid SnO₂ from the Materials Project"]}}, "ground_state": {"method": "r²SCAN", "program": "our DFT code", "energy_above_hull_meV_per_atom": 28, "magnetic_order": "none"}, "notes_on_the_results": {"notes": ["Its formation energy is below zero at every Fermi level, so either the crystal takes up this defect in bulk, or a competing phase that would limit it isn't listed.", "Aligned by the mean electrostatic potential, HSE06's valence-band top lies 0.83 eV below r²SCAN's, and its conduction-band bottom 0.48 eV above r²SCAN's, whose gap is 2.46 eV with the supercell's settings. These values leave out spin–orbit coupling, which hardly changes the ground state's gap. Unless it is said below, a deep level stays put while those edges move, so its depth changes by that edge's shift.", "With r²SCAN, VASP also relaxed the states that are stable or nearly so in a larger supercell, of 252 atoms whose images lie 14.8 Å apart, and corrected them likewise. That changed their energies by −0.02 eV at +1 with the hole trapped and +0.01 eV at 0. The results include those changes, while the structures and any other state's energy are the first cell's. Counting from the valence-band top, the first cell alone gave (+1/0) at 0.09 eV. Not all of that is settled.", "At a charge of 0, it has 6 O at 2.05 Å, where Ti had 6 O at 1.97 to 2.00 Å. At a charge of +1 the defect has the localised hole. 70% of its orbital is on one O. The O's 3 bonds to Sn, of 2.05 Å, lengthen by 0.10 Å.", "These energies put the crystal 28 meV per atom above its competing phases of other formulas, which is within the functional's error, so it is taken as level with them, which narrows the chemical potentials' range or fixes them.", "These further numbers aren't settled. The distortion that traps the hole costs 0.86 eV, so that its light would peak at 2.77 eV.", "A hole traps itself beside it by 0.13 eV, and in the perfect crystal by 0.26 eV, so the defect hardly binds it, and the energy and levels at a charge of +1 aren't counted.", "These numbers aren't settled, and are only for information. With the Fermi level at the valence-band top, the formation energy came out at 0.81 eV at a charge of +2 and −0.42 eV at +1. A localised carrier's energy is from an orbital of the distorted cell without it, and moves with its band edge from r²SCAN to HSE06. Counted from the valence-band top, the runs put the level (+1/0) at 0.13 eV."]}, "run_times": {"this_property": ["Our DFT code, r²SCAN single point (12 atoms, 4×4×4 k-mesh): 6 s on 4 vCPUs (Intel Xeon Platinum 8375C).", "Our DFT code, HSE06 single point with band energies (12 atoms, 4×4×4 k-mesh, bands at 1 k-point): 25 s on 16 vCPUs (Intel Xeon).", "Our DFT code, r²SCAN single point with band energies (12 atoms, 5×5×5 k-mesh, bands at 4 k-points): 8 s on 4 vCPUs (Intel Xeon 6975P-C).", "Our DFT code, r²SCAN DFPT Γ-point phonons, permittivity and Born charges with their ground state (12 atoms, 108 k-points, further k-points of its own for the field's response): 29 s on 16 vCPUs (Intel Xeon).", "pydefect, finite-size charge corrections, 23 runs: 2 to 5 s each on 4 vCPUs (AMD EPYC), summing to 53 s.", "Its runs, timed or not, include those on the perfect crystal, and any on an element, but not those behind its hull of competing phases."]}}